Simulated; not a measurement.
{"material": "amorphous SiO₂/largely crystalline HfO₂ with an oxide layer of 50% Dy and 50% W", "family": "dipole layers between amorphous silica and largely crystalline hafnia", "design": {"dopant": "Dy", "codopant": "W", "share": 50}, "added_cations_1e14_per_cm2": {"Dy": 3.63, "W": 3.63}, "method": "Learned potentials made this structure. NEP89 quenched the two films, and PET-MAD relaxed them, and then, with every mass set to 25 u, melted the middle of the stack at 5000 K, held it at 3200 K for 4.5 ps, cooled it to 1400 K in 9 ps and then to 100 K, and relaxed it. r²SCAN in our DFT code at 500 eV (PAW, Γ point, dipole correction) then relaxed it for up to 12 steps, towards 0.12 eV/Å. Atoms tagged 0 stayed where the potentials put them, and those tagged 2 moved as one body. The undoped stacks' and crystalline oxides' values were calculated beforehand in our DFT code, with the same PAW files. A threshold shift is the vacuum step of a blank, which is the same stack with a layer of HfO₂, less this stack's. The learned potential is poor for open 4f shells, so it melted Y in place of Dy, and only the DFT relaxation tells the two apart. There Dy is trivalent, with its 4f electrons held in the core, so their levels are left out of the gap.", "check_against_measurements": "This method missed its check: for six elements, differences between mean shifts were 0.32 V off, where 0.25 was allowed and predicting no change gives 0.44. That supports a large change's direction, and not its size. The other quantities are unchecked. Measured with Dy alone, in other stacks: about −0.25 V from a 1 nm cap, of which an unknown share reached the interface (Van Elshocht et al., Journal of Vacuum Science and Technology B 27, 209, 2009). No measured shift was compared for W.", "limits": "There is no silicon channel, gate metal or fixed charge, and the layer was put at the interface by hand. The potentials have no explicit long-range electrostatics. PET-MAD's energies favour large dipoles more than r²SCAN's do, so it probably exaggerates differences between layers. The slab's free faces can set its gap. The melt's height is fixed by an assumed volume for each oxide, which the added thickness mostly repeats.", "note": "This is one small glass. Its step scatters from glass to glass by 0.6 to 1.2 V, depending on the layer, so only the mean of many is a prediction. A state's shares are as our DFT code divides it among the atoms, and another division would give other shares.", "caution": "Some of these results are doubtful; see the notes after them.", "zero_of_the_shifts": "The blank only adds HfO₂ to HfO₂, which should shift nothing, yet its vacuum step lies 0.26 ± 0.05 V from that of the stack with no layer, for an unknown cause. So the zero of these shifts is unsure by about that much, and those from the blank were mostly more negative than the measured ones.", "threshold_shift_of_all_cells_V": {"mean": -0.297, "standard_error": 0.073, "cells": 128, "mean_from_the_stack_with_no_layer": -0.032}, "r2SCAN": {"vacuum_step_hafnia_less_silica_eV": -1.074, "slab_gap_eV": 3.289, "highest_filled_state_shares": {"O": 0.94, "Si": 0.0, "Hf": 0.06, "Dy": 0.0, "W": 0.0}, "lowest_empty_state_shares": {"O": 0.39, "Si": 0.01, "Hf": 0.03, "Dy": 0.04, "W": 0.53}, "threshold_shift_V": -0.348, "largest_force_left_eV_per_angstrom": 0.087, "dopants": {"Dy": {"effective_coordination_number": 5.41, "oxygen_bond_angstrom": 2.252, "share_of_its_oxygens_on_Si": 0.39, "share_of_its_oxygens_on_Hf": 0.28}, "W": {"effective_coordination_number": 4.21, "oxygen_bond_angstrom": 1.813, "share_of_its_oxygens_on_Si": 0.05, "share_of_its_oxygens_on_Hf": 0.53}}, "Si_O_Si_bridges": 45, "oxygens_on_one_Si": 6, "O_O_bonds": 0}, "structure_from_the_learned_potentials": {"cell_angstrom": [10.5, 10.5, 30.0], "elements": "O O Si O O O O O O Si Si O Si Si Si O O O Si O O O Si O O O Si Si O O Si O O O Si O Si O O Si O O O O O Si O Si O Si Si O O Si Si Si O O O O O Si O O O O Si Si O O O O Hf Hf O Hf O O Hf O Hf O O Hf Hf O Hf O Hf O O O O O O Hf O O O O O Hf O Hf O O Hf Hf O O Hf O O O O O O O O O Hf O O O O Hf O O Hf Hf Hf O O Hf O Hf Hf O O O O O Hf O Dy O O O O W O O O O Dy O Dy O W O W O O O O W O Dy O O", "tags": "10000100011111010100010000011110100100011101110110011100100100010010101011121212111122212122221111112211112121212221212212112212111122222222112211111111111111111111111111", "positions_angstrom": [[5.288, 4.476, 10.2], [2.27, 1.735, 8.417], [4.449, 5.534, 6.219], [8.019, 7.15, 5.227], [8.524, 3.012, 6.451], [9.371, 4.433, 11.12], [5.318, 6.712, 5.478], [0.569, 9.319, 8.667], [6.514, 10.289, 7.717], [3.138, 0.843, 9.483], [0.506, 7.158, 12.416], [5.667, 8.47, 9.573], [1.345, 1.907, 11.72], [10.366, 10.199, 13.186], [6.81, 8.898, 8.534], [6.657, 0.255, 11.526], [5.598, 1.404, 5.854], [8.317, 9.053, 9.167], [6.651, 0.181, 6.119], [6.735, 7.722, 7.425], [9.37, 0.597, 7.87], [0.542, 8.757, 12.765], [8.494, 4.187, 7.564], [1.124, 5.967, 8.342], [9.398, 8.479, 6.918], [2.342, 7.92, 7.196], [1.857, 1.486, 6.829], [9.48, 3.142, 10.18], [4.675, 1.037, 9.973], [1.732, 6.089, 12.86], [7.953, 1.14, 11.902], [7.057, 4.287, 8.264], [3.959, 4.62, 12.516], [2.818, 5.676, 6.125], [5.484, 4.293, 8.609], [1.784, 3.303, 12.476], [4.62, 2.615, 6.352], [8.17, 0.663, 5.682], [8.886, 5.684, 7.148], [4.475, 8.055, 10.589], [9.725, 6.518, 13.221], [5.087, 6.818, 11.482], [1.88, 10.378, 6.597], [3.076, 7.418, 9.952], [0.292, 2.294, 10.576], [1.754, 6.409, 9.834], [4.791, 5.529, 7.815], [2.363, 4.772, 12.122], [4.328, 9.394, 11.516], [1.972, 9.331, 7.831], [1.638, 6.504, 6.876], [7.774, 2.138, 13.253], [0.869, 0.957, 12.921], [5.24, 5.228, 11.64], [9.27, 1.555, 6.547], [6.573, 7.714, 5.805], [0.575, 7.04, 10.778], [0.367, 1.914, 6.27], [4.869, 4.063, 5.62], [8.26, 2.114, 10.617], [4.868, 2.918, 7.953], [9.285, 6.987, 6.265], [3.149, 9.836, 8.823], [6.415, 4.722, 12.629], [9.59, 3.572, 8.592], [6.321, 9.27, 5.332], [5.037, 0.403, 11.46], [9.541, 9.507, 8.174], [2.408, 1.021, 10.911], [3.066, 2.214, 6.032], [2.243, 5.011, 10.521], [0.346, 6.641, 5.874], [4.786, 4.354, 20.609], [8.265, 4.353, 20.663], [10.093, 0.291, 21.073], [3.057, 0.667, 23.236], [9.94, 10.353, 14.739], [8.307, 9.758, 22.757], [4.728, 9.648, 20.577], [6.556, 7.353, 24.77], [9.709, 1.191, 18.917], [0.572, 2.819, 19.466], [10.081, 5.455, 21.128], [6.693, 1.723, 19.635], [10.056, 5.914, 23.247], [3.053, 4.54, 24.721], [8.31, 3.25, 24.344], [6.673, 5.722, 20.894], [4.808, 8.501, 24.341], [3.041, 5.658, 21.135], [1.308, 7.03, 22.955], [4.805, 1.785, 22.95], [4.807, 7.032, 22.952], [3.055, 9.791, 24.704], [8.408, 7.412, 19.411], [8.5, 9.007, 20.818], [5.697, 0.081, 18.674], [10.017, 2.268, 17.122], [6.215, 0.534, 21.169], [9.196, 4.766, 18.926], [10.055, 7.352, 24.77], [3.057, 5.914, 23.247], [2.931, 8.346, 20.865], [1.585, 4.028, 20.735], [3.275, 3.116, 20.597], [6.901, 5.544, 17.681], [6.556, 5.917, 23.244], [0.29, 3.981, 17.765], [10.061, 2.1, 24.764], [4.404, 2.135, 15.663], [8.307, 8.504, 24.342], [1.992, 0.466, 15.996], [8.312, 4.509, 22.764], [1.311, 1.784, 22.945], [1.302, 9.756, 22.757], [6.481, 8.436, 20.754], [6.559, 9.796, 24.713], [5.532, 3.202, 18.509], [4.812, 9.757, 22.758], [10.062, 4.542, 24.722], [1.344, 9.698, 20.568], [3.057, 2.097, 24.77], [6.423, 3.258, 20.927], [10.374, 8.174, 20.775], [4.802, 4.506, 22.765], [4.806, 3.25, 24.346], [6.776, 0.121, 15.854], [6.557, 4.543, 24.715], [3.004, 6.961, 19.463], [6.313, 7.063, 19.187], [10.248, 6.635, 19.336], [1.348, 7.844, 18.604], [8.305, 7.033, 22.953], [10.059, 0.665, 23.237], [6.557, 2.103, 24.766], [1.307, 8.5, 24.342], [6.557, 0.667, 23.239], [3.059, 7.35, 24.773], [10.056, 9.794, 24.712], [8.308, 1.784, 22.951], [8.127, 10.345, 19.43], [3.055, 0.321, 21.067], [1.31, 3.249, 24.343], [1.307, 4.505, 22.762], [8.576, 1.502, 15.599], [3.388, 1.37, 18.226], [4.578, 8.2, 19.029], [8.306, 7.026, 15.546], [9.728, 4.536, 14.941], [7.135, 10.103, 17.511], [4.704, 4.814, 16.116], [9.095, 0.03, 12.216], [4.672, 1.412, 12.655], [0.609, 7.686, 15.322], [8.562, 4.543, 13.007], [4.658, 5.71, 19.107], [0.584, 9.444, 16.666], [6.985, 3.357, 15.655], [2.932, 1.842, 16.652], [0.804, 10.464, 18.747], [6.026, 4.162, 17.003], [10.362, 5.965, 17.143], [7.674, 1.612, 17.805], [8.565, 2.425, 20.137], [9.055, 10.137, 17.176], [9.867, 6.361, 15.373], [1.483, 5.27, 19.125], [5.399, 2.931, 13.854], [2.011, 3.414, 16.793], [6.796, 8.364, 17.598]]}, "structure_after_r2SCAN": {"cell_angstrom": [10.5, 10.5, 30.0], "elements": "O O Si O O O O O O Si Si O Si Si Si O O O Si O O O Si O O O Si Si O O Si O O O Si O Si O O Si O O O O O Si O Si O Si Si O O Si Si Si O O O O O Si O O O O Si Si O O O O Hf Hf O Hf O O Hf O Hf O O Hf Hf O Hf O Hf O O O O O O Hf O O O O O Hf O Hf O O Hf Hf O O Hf O O O O O O O O O Hf O O O O Hf O O Hf Hf Hf O O Hf O Hf Hf O O O O O Hf O Dy O O O O W O O O O Dy O Dy O W O W O O O O W O Dy O O", "tags": "10000100011111010100010000011110100100011101110110011100100100010010101011121212111122212122221111112211112121212221212212112212111122222222112211111111111111111111111111", "positions_angstrom": [[5.224, 4.435, 10.186], [2.27, 1.735, 8.417], [4.449, 5.534, 6.219], [8.019, 7.15, 5.227], [8.524, 3.012, 6.451], [9.234, 4.254, 11.15], [5.318, 6.712, 5.478], [0.569, 9.319, 8.667], [6.514, 10.289, 7.717], [3.124, 0.834, 9.479], [0.335, 6.976, 12.349], [5.645, 8.441, 9.549], [1.259, 1.777, 11.688], [10.215, 10.032, 12.968], [6.81, 8.898, 8.534], [6.602, 0.147, 11.455], [5.598, 1.404, 5.854], [8.314, 9.049, 9.16], [6.651, 0.181, 6.119], [6.735, 7.722, 7.425], [9.37, 0.597, 7.87], [0.402, 8.566, 12.697], [8.494, 4.187, 7.564], [1.124, 5.967, 8.342], [9.398, 8.479, 6.918], [2.342, 7.92, 7.196], [1.857, 1.486, 6.829], [9.414, 3.042, 10.131], [4.649, 1.035, 9.977], [1.567, 5.943, 12.824], [7.963, 0.983, 11.661], [7.057, 4.287, 8.264], [3.812, 4.619, 12.436], [2.818, 5.676, 6.125], [5.484, 4.293, 8.609], [1.748, 3.161, 12.462], [4.62, 2.615, 6.352], [8.17, 0.663, 5.682], [8.886, 5.684, 7.148], [4.449, 8.008, 10.559], [9.559, 6.269, 13.096], [5.065, 6.774, 11.459], [1.88, 10.378, 6.597], [3.03, 7.354, 9.965], [0.23, 2.205, 10.545], [1.713, 6.354, 9.83], [4.791, 5.529, 7.815], [2.212, 4.665, 12.06], [4.271, 9.335, 11.48], [1.972, 9.331, 7.831], [1.638, 6.504, 6.876], [7.963, 1.936, 13.022], [0.755, 0.785, 12.841], [5.155, 5.185, 11.616], [9.27, 1.555, 6.547], [6.573, 7.714, 5.805], [0.47, 6.918, 10.72], [0.367, 1.914, 6.27], [4.869, 4.063, 5.62], [8.194, 1.958, 10.369], [4.868, 2.918, 7.953], [9.285, 6.987, 6.265], [3.149, 9.836, 8.823], [6.239, 4.568, 12.631], [9.59, 3.572, 8.592], [6.321, 9.27, 5.332], [4.992, 0.329, 11.436], [9.541, 9.507, 8.174], [2.363, 0.944, 10.892], [3.066, 2.214, 6.032], [2.138, 4.911, 10.47], [0.346, 6.641, 5.874], [4.162, 3.957, 20.207], [7.615, 3.967, 20.274], [9.444, -0.111, 20.672], [2.402, 0.236, 22.847], [9.582, 10.148, 14.445], [7.652, 9.328, 22.369], [4.063, 9.261, 20.204], [5.901, 6.923, 24.382], [9.114, 0.892, 18.553], [-0.076, 2.507, 19.036], [9.432, 5.034, 20.756], [6.071, 1.338, 19.262], [9.402, 5.484, 22.859], [2.398, 4.11, 24.332], [7.655, 2.819, 23.955], [6.022, 5.323, 20.492], [4.153, 8.071, 23.953], [2.415, 5.253, 20.757], [0.653, 6.6, 22.566], [4.15, 1.354, 22.562], [4.152, 6.602, 22.564], [2.4, 9.36, 24.315], [7.756, 7.053, 19.052], [7.821, 8.666, 20.426], [5.102, -0.275, 18.224], [9.45, 1.939, 16.73], [5.591, 0.113, 20.768], [8.574, 4.389, 18.533], [9.4, 6.922, 24.381], [2.402, 5.483, 22.859], [2.36, 7.93, 20.584], [0.949, 3.655, 20.327], [2.634, 2.745, 20.192], [6.356, 5.153, 17.364], [5.901, 5.486, 22.856], [-0.355, 3.722, 17.313], [9.406, 1.669, 24.375], [4.057, 1.957, 15.629], [7.652, 8.074, 23.954], [1.632, 0.242, 15.687], [7.657, 4.078, 22.376], [0.656, 1.354, 22.557], [0.647, 9.326, 22.368], [5.817, 8.039, 20.372], [5.904, 9.366, 24.325], [4.923, 2.895, 18.202], [4.157, 9.327, 22.369], [9.407, 4.112, 24.333], [0.692, 9.238, 20.182], [2.402, 1.666, 24.382], [5.783, 2.845, 20.58], [9.657, 7.791, 20.523], [4.147, 4.076, 22.376], [4.151, 2.819, 23.957], [6.232, -0.256, 15.453], [5.902, 4.113, 24.327], [2.387, 6.593, 19.148], [5.671, 6.719, 18.808], [9.601, 6.298, 19.066], [0.721, 7.615, 18.509], [7.65, 6.603, 22.564], [9.404, 0.235, 22.849], [5.902, 1.672, 24.378], [0.652, 8.07, 23.953], [5.902, 0.237, 22.85], [2.404, 6.92, 24.385], [9.401, 9.364, 24.324], [7.653, 1.354, 22.562], [7.501, 10.0, 19.006], [2.39, -0.097, 20.675], [0.655, 2.818, 23.955], [0.652, 4.074, 22.374], [8.029, 1.133, 15.26], [2.826, 1.052, 18.057], [3.921, 7.864, 18.635], [7.957, 6.922, 15.193], [9.488, 4.338, 14.973], [6.547, 9.728, 17.121], [4.318, 4.507, 15.672], [9.103, -0.168, 11.818], [4.595, 1.296, 12.64], [0.323, 7.481, 15.203], [8.342, 4.19, 13.014], [4.035, 5.359, 18.72], [0.099, 9.334, 16.348], [6.567, 3.085, 15.289], [2.492, 1.59, 16.479], [0.223, 10.182, 18.404], [5.532, 3.765, 16.681], [9.798, 5.856, 16.976], [7.039, 1.318, 17.412], [7.93, 2.047, 19.789], [8.485, 9.844, 16.8], [9.52, 6.235, 15.184], [0.855, 4.947, 18.756], [4.807, 2.998, 13.786], [1.503, 3.115, 16.572], [6.194, 7.99, 17.191]]}, "notes_on_the_results": {"known_limit": "Where our DFT code holds a lanthanide's 4f shell in the core, it uses pslibrary's PAW files with an added f projector. That projector was set by agreement with VASP, so a repeat in VASP isn't wholly independent. "}, "run_times": ["melt and quench of 2 cells with the learned potential PET-MAD, 64 runs (170 atoms): 2,054 to 5,430 s each on 4 vCPUs (AMD EPYC, Intel Xeon).", "r²SCAN relaxation in our DFT code, 128 runs (170 atoms): 115 to 960 s each on 16 vCPUs (AMD EPYC, Intel Xeon).", "HSE06 single point in our DFT code, 4 runs (170 atoms): 704 to 1,156 s each on 16 vCPUs (AMD EPYC, Intel Xeon)."]}